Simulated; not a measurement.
{"formula": "TlFeCl3", "space_group": "C2/m", "property": "Bader charges", "method": {"name": "r²SCAN+U+rVV10 (U = 2.5 eV on Fe), with Bader's analysis of the density", "program": "our DFT code", "known_error": "In our tests on over 100 crystals, our DFT code's and VASP's mean charges of an element differed by 0.01 e in the median, and by about 0.3 e at most, in perchlorates, where our DFT code's match a calculation with all the electrons."}, "notes": ["A Bader charge is not an oxidation state: in a salt it's usually smaller, and in an alloy it also counts how the atoms share the space.", "Our own script averages the atoms' charges, and gives any maximum of the density on a bond between two like atoms of a non-metal or metalloid to those atoms.", "The values leave out spin–orbit coupling.", "The remaining notes are on the crystal's structure and ground state.", "In our tests on five chlorides and bromides, the gap in r²SCAN with a U was up to 1.5 eV too narrow.", "r²SCAN+U+rVV10 can choose the wrong magnetic order, or give one to a crystal that really has none."], "caution": "The crystal's structure or ground state is in some doubt; see the notes after the results.", "values": {"mean_charges_e": {"Tl": 0.78, "Fe": 1.31, "Cl": -0.7}, "mean_basin_volumes_Å3": {"Tl": 31.0, "Fe": 13.5, "Cl": 30.6}}, "structure": {"cell": {"a": 12.257, "b": 9.582, "c": 4.681, "beta": 91.28}, "sites": [["Tl", "4i", 0.2108, 0, 0.2399], ["Fe", "4g", 0, 0.3216, 0], ["Cl", "4i", 0.3956, 0, 0.7609], ["Cl", "8j", 0.1274, 0.2083, 0.7443]], "relaxed_in": "r²SCAN+U+rVV10 (U = 2.5 eV on Fe)", "starting_structure": "a calculated one from the Open Quantum Materials Database"}, "ground_state": {"method": "r²SCAN+U+rVV10", "program": "our DFT code", "energy_above_hull_meV_per_atom": 77, "magnetic_order": "antiferromagnetic"}, "notes_on_the_results": {"notes": ["The remaining notes are on the crystal's structure and ground state.", "The crystal's relaxation moved far from the starting structure.", "The crystal's relaxation began in space group P-1 with 10 atoms in the primitive cell, and ended within 0.03 Å of the higher symmetry of space group C2/m.", "The crystal lies 77 meV per atom above another structure of this formula, one built by analogy with a form of TlMnCl₃, in space group Pnma."]}, "run_times": {"this_property": ["Our DFT code, r²SCAN+U+rVV10 single point with Bader charges (20 atoms, 64 k-points, spin-polarised): 1.9 min on 16 vCPUs (Intel Xeon)."]}}